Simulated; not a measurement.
{"formula": "Ag2ZnO4", "space_group": "I4_1/a", "property": "Seebeck coefficient against doping and temperature", "of": {"carriers": "electrons"}, "method": {"name": "Boltzmann equation at a constant relaxation time, on r²SCAN's bands with spin–orbit coupling", "program": "The DFT code and BoltzTraP2 26.3.1", "known_error": "In our only tests with gaps over 1 eV in r²SCAN, on three oxides and TiCoSb, whose gaps reach 2.2 eV, it fell short of all 14 measured coefficients, typically by a third."}, "notes": ["BoltzTraP2 interpolated the bands from 199 k-points that symmetry leaves distinct, and misses further points near the edges by about 1 meV.", "Each mass is that of one parabolic band with as many electrons and the same conductivity or Seebeck coefficient. Those are of the electrons alone, and count the undoped crystal's own among them.", "The values without an axis are for grains of all orientations side by side.", "While one sign of carrier conducts, the coefficient depends on how the relaxation time changes with energy, and not on its length. The second set of values has scattering in proportion to the density of states, which in doped crystals missed measurements by more, nearly always falling short, and sometimes had the wrong sign.", "Doping only moves the Fermi level in the static crystal's bands, which is crude at 10²¹ per cm³. Phonon drag and polarons are left out, and whether the crystal can be so doped or so heated isn't calculated.", "The remaining notes are on the crystal's structure and ground state.", "The gap of an oxide of Zn, Cd, In or tetravalent Sn in r²SCAN is often half the real one."], "caution": "Some of these results are doubtful; see the notes after them.", "values": {"net_doping_per_cm3": [1e+18, 1e+19, 1e+20, 1e+21], "seebeck_coefficient_microvolt_per_K": {"300 K": [-720, -522, -325, -142], "600 K": [-781, -588, -390, -193], "900 K": [-205, -532, -417, -219]}, "seebeck_coefficient_with_scattering_by_density_of_states_microvolt_per_K": {"300 K": [-664, -466, -270, -103], "600 K": [-758, -564, -367, -180], "900 K": [-279, -539, -407, -212]}, "seebeck_coefficient_by_axis_microvolt_per_K": {"a": {"300 K": [-720, -522, -325, -140], "600 K": [-772, -582, -383, -185], "900 K": [-43, -484, -408, -210]}, "c": {"300 K": [-719, -521, -324, -144], "600 K": [-794, -598, -400, -205], "900 K": [-564, -603, -429, -231]}}, "conductivity_over_relaxation_time_1e18_per_ohm_m_s": {"300 K": [0.014, 0.14, 1.3, 11], "600 K": [0.0096, 0.095, 0.94, 8.6], "900 K": [0.04, 0.085, 0.74, 6.9]}, "conductivity_over_relaxation_time_by_axis_1e18_per_ohm_m_s": {"a": {"300 K": [0.013, 0.13, 1.2, 10], "600 K": [0.0086, 0.085, 0.84, 7.6], "900 K": [0.042, 0.076, 0.64, 5.9]}, "c": {"300 K": [0.016, 0.16, 1.6, 13], "600 K": [0.012, 0.12, 1.1, 11], "900 K": [0.038, 0.1, 0.95, 9.0]}}, "undoped_seebeck_coefficient_microvolt_per_K": {"600 K": -131, "900 K": -106}, "undoped_seebeck_coefficient_with_scattering_by_density_of_states_microvolt_per_K": {"600 K": -229, "900 K": -189}, "undoped_seebeck_coefficient_by_axis_microvolt_per_K": {"a": {"600 K": 90, "900 K": 62}, "c": {"600 K": -733, "900 K": -526}}, "undoped_conductivity_over_relaxation_time_1e18_per_ohm_m_s": {"600 K": 0.00095, "900 K": 0.039}, "undoped_conductivity_over_relaxation_time_by_axis_1e18_per_ohm_m_s": {"a": {"600 K": 0.001, "900 K": 0.042}, "c": {"600 K": 0.00077, "900 K": 0.033}}, "undoped_carriers_of_each_sign_per_cm3": {"600 K": 5.7e+16, "900 K": 3e+18}, "fermi_level_above_the_conduction_band_bottom_eV": {"300 K": [-0.16, -0.1, -0.04, 0.03], "600 K": [-0.38, -0.26, -0.14, -0.01], "900 K": [-0.51, -0.42, -0.25, -0.06]}, "conductivity_mass_in_electron_masses": {"300 K": [2.0, 2.0, 2.1, 2.5], "600 K": [3.0, 3.0, 3.0, 3.3], "900 K": [3.8, 3.8, 3.8, 4.1]}, "seebeck_mass_in_electron_masses": {"300 K": [5.8, 5.8, 5.8, 5.6], "600 K": [4.8, 4.8, 4.8, 4.5], "900 K": [4.0, 4.0, 4.0, 3.8]}, "highest_power_factor_over_relaxation_time_1e10_W_per_m_K2_s": {"300 K": 24, "600 K": 32, "900 K": 33}, "doping_at_that_power_factor_per_cm3": {"300 K": 7e+20, "600 K": 1e+21, "900 K": 1e+21}, "seebeck_coefficient_at_that_power_factor_microvolt_per_K": {"300 K": -173, "600 K": -193, "900 K": -219}, "gap_of_these_bands_eV": 1.05}, "structure": {"origin_choice": 2, "cell": {"a": 5.584, "c": 10.382}, "sites": [["Ag", "8c", 0, 0, 0], ["Zn", "4b", 0, 0.25, 0.625], ["O", "16f", 0.1885, 0.0622, 0.8381]], "relaxed_in": "r²SCAN", "starting_structure": "a guess, made by putting other elements into a structure that a learned potential had relaxed, and scaling its cell"}, "ground_state": {"method": "r²SCAN", "program": "dft", "energy_above_hull_meV_per_atom": 115, "magnetic_order": "none"}, "notes_on_the_results": {"notes": ["The undoped crystal's own electrons and holes change the coefficient by 10 μV/K or more up to 10¹⁹ per cm³ at 900 K, and the second set's often at heavier doping and lower temperature too. Those values hang on the gap, and on giving electrons and holes the same relaxation time. r²SCAN usually makes a gap too narrow. HSE06 gives these bands a gap of 2.18 eV.", "The bands have a gap of 1.05 eV, against a gap of 1.05 eV without spin–orbit coupling.", "Within 0.3 eV of their bottom, the conduction bands have minima at the zone-boundary point k = (0.5, 0, 0.5) (4 valleys). Here k is in the reciprocal axes of the conventional cell. Valleys with a barrier of under 15 meV between them count as one.", "The undoped values hang on the gap, and the coefficient above all on the assumption that electrons and holes have the same relaxation time. At 600 K they hold only for a perfect crystal, since a real one's defects can outnumber so few carriers. At 300 K the gap is too wide for the sums to give them.", "The highest power factor is sought among the dopings of 10¹⁷ to 10²¹ per cm³ that give the coefficient the carriers' own sign, and leave the Fermi level within 0.5 eV of the gap. At 600 and 900 K it is still rising at one of those limits."]}, "run_times": {"this_property": ["r²SCAN+SOC single point with band energies, 2 runs (14 atoms, 4×4×4 k-mesh): 15 s (bands at 39 k-points) and 32 s (bands at 196 k-points) on 16 vCPUs (AMD EPYC).", "BoltzTraP2, band interpolation and Boltzmann transport (14 atoms, 14 bands, 199 irreducible k-points): 6 s on 4 vCPUs (AMD EPYC).", "BoltzTraP2, band interpolation and search for valleys (14 atoms, 14 bands, 199 irreducible k-points): 3 s on 4 vCPUs (AMD EPYC).", "Together these used 13 vCPU-minutes."]}}